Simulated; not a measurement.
{"series": "MoO2Cl2* + SiI3* → MoO2Cl* + SiClI3*, on the clean faces of conductors", "what_changes": "the face", "about": "These values are gathered from the members' own records, and the series may have further members that aren't given here. A pair of members is compared in the methods that have both. The methods disagree on it if two put it in opposite orders, each by more than any stated margin, and it's otherwise too close to tell if one is within that margin. Signs are counted likewise. A percentage is null where the mean size is within the margin. Agreement between methods doesn't show that they're right.", "quantities": [{"quantity": "the reaction's energy, in eV"}, {"quantity": "the barrier, as the rise from the reactants to the highest of them, the top and the products, in eV", "methods_and_checks": ["Plane-wave PAW DFT. rev-vdW-DF2 made the structures and vibrations, from starts that learned potentials proposed, and r²SCAN+rVV10, optB88-vdW and RPBE are single points on those structures. optB88-vdW is close kin to rev-vdW-DF2, so their agreement shows little, and RPBE has no dispersion, so it binds large fragments too weakly. A star marks what is adsorbed. Each fragment is alone in its cell on a clean face, where a film that grows is crowded and rough. Energies are electronic, with no zero-point energy unless they say so. Against 15 barriers of small molecules on Ru, Rh, Ir and NiAl, derived from measurements (three are those of functionals that match molecular beams, one of them RPBE), the mean absolute error was 0.41 eV (46% of the mean size) in rev-vdW-DF2, 0.50 (55%) in r²SCAN+rVV10, 0.35 (39%) in optB88-vdW and 0.16 (18%) in RPBE. On average rev-vdW-DF2 put the 7 from the gas 0.56 eV (77%) too low, the 5 splittings on the surface 0.29 eV (31%) too low and the 3 recombinations 0.28 eV (22%) too high. In rev-vdW-DF2, 29 differences between them of over 0.2 eV (0.87 on average) were 58% off, and 86% had the right sign. So rev-vdW-DF2 missed our pass mark (0.2 eV and 25%, with differences under 50% off and 85% right in sign). RPBE met it. Trends between faces are barely tested. No measured case had a halogen, a precursor or a large ligand, or was on Mo or a silicide. In all 26 whole reactions that were checked against tabulated enthalpies (of metal halides, carbonyls and RuO₄), all four methods put the way from the gaseous precursor to the film too far uphill, by a mean 1.6 to 1.9 eV a molecule (47% to 57% of the mean size). Their spread doesn't show this error, and how it's shared among the steps is unknown."], "members": [{"member": "Mo₃Si(110)", "note": "Further bonds part past its top. ", "rev-vdW-DF2": 0.82, "r²SCAN+rVV10": 0.91, "optB88-vdW": 0.77, "RPBE": 1.26}, {"member": "Mo₅Si₃(110)", "note": "On the lowest proposed path DFT found no saddle, and its start relaxed straight to the products. ", "rev-vdW-DF2": 0.52, "r²SCAN+rVV10": 0.73, "optB88-vdW": 0.34, "RPBE": 0.08}, {"member": "hexagonal MoSi₂(10-11)", "note": "SiClI3* is taken as it lands from the gas, with no full bond from its Si to the slab. A form with one may be much lower, and may be the one in which it lands on another face. SiI3* moves an atom of the slab by 0.9 Å, so it doesn't simply lie on the face as that was cut. ", "r²SCAN+rVV10": 2.6, "optB88-vdW": 2.06, "RPBE": 1.61}, {"member": "tetragonal MoSi₂(110)", "rev-vdW-DF2": 1.11, "r²SCAN+rVV10": 1.18, "optB88-vdW": 1.06, "RPBE": 1.1}, {"member": "tetragonal MoSi₂(112)", "note": "On the lowest proposed path DFT couldn't converge this step's saddle, so the barrier is only an estimate, which may be too high or too low. SiClI3* is taken as it lands from the gas, with no full bond from its Si to the slab. A form with one may be much lower, and may be the one in which it lands on another face. MoO2Cl* moves distant atoms of the slab by up to 0.41 Å, so its energy may include a change of the face itself. ", "rev-vdW-DF2": 1.05, "r²SCAN+rVV10": 1.19, "optB88-vdW": 1.13, "RPBE": 1.46}]}]}